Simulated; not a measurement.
{"material": "amorphous B₀.₅Si₀.₅N₁.₁₇ on SiGe", "family": "amorphous insulators on silicon, germanium and other cubic channels", "design": {"channel": "SiGe", "host": "Si", "guest": "B", "share": 0.5, "nitrogen": 1}, "what": "one periodic stack of amorphous B₀.₅Si₀.₅N₁.₁₇ and SiGe(001), with two interfaces", "formula": "B40Ge44N104Si84", "method": "A stack is periodic, with two abrupt interfaces on SiGe(001), and has no native oxide, interlayer, hydrogen or fixed charge. The insulator has just enough extra anions to take the electrons of the faces' cut bonds. The channel is an unstrained, ordered cell of eight atoms, and not a random alloy. The insulator was melted and quenched between the faces by the learned potential PET-MAD, with every mass set to 25 u, under restraints that keep the channel whole, its back bonds free of anions, the anions apart and the film unpolarised. Then r²SCAN relaxed it for up to about eight steps at one k-point, with the channel's inner planes held, and lined up the two sides by the potentials at their atoms. The insulator's edges are medians over 5 cells of the glass alone, which PET-MAD quenched and r²SCAN relaxed. They are from PBE0 with 1/ε∞ of exact exchange, in one snapshot of PET-MAD's zero-point and 300 K vibrations. The channel's edges are HSE06's at r²SCAN's lattice, with the valence edge raised as spin–orbit coupling raises r²SCAN's. The code is our DFT code, but for the channel's lattice and spin–orbit shift and the glass's ε∞, which are VASP's.", "check_against_measurements": {"summary": "This method failed its check, against internal photoemission from one group on 12 channels and photoemission from seven groups on silicon. Between channels, a change in the insulator's conduction edge over the channel's valence edge was 0.68 eV off (root mean square), where 0.5 was allowed and predicting no change gives 0.70. A change of insulator was 0.69 eV off for electrons, against 0.64, and 0.87 for holes, against 0.92. Without silica, both were about twice as far off as predicting no change. Against internal photoemission, the conduction edges of insulators other than silica lay 0.5 eV too low on silicon, on average, and 0.5 eV too high on germanium. Barriers for holes were 0.7 eV too high on average, and Al₂O₃'s and HfO₂'s on silicon 0.9 to 2.3 eV too high. Nine of the alloy channels weren't compared, SiGe among them. The channel's gap, which the barrier for electrons subtracts, is unchecked, as are the density, the permittivity and the bonds.", "properties": {}}, "caveats": ["The potential feels no long-range field, and it sets where the ions near the interface end up, and so the interface's dipole. Melting eight pairs again in r²SCAN moved their mean barriers by up to 0.7 eV, and the standard errors leave that out.", "A stack has a gap if r²SCAN gives it over 0.3 eV at its one k-point. The others are averaged in, and the mean is unsound if they are the majority.", "By our own rule, a cell is partly crystallised if its cations' strongest Bragg peak is over half a perfect crystal's. Glassy ones have 0.15 to 0.4 of it, and some lie between.", "The hybrid's gaps of these glasses can miss those of real films by about 2 eV either way. Silica's is 9.9 eV against a measured 8.9 (Afanas'ev and Stesmans, 2000)."], "this_stack": {"electron_barrier_ev": null, "hole_barrier_ev": null, "r2scan_gap_at_one_k_point_ev": 0.055}, "mean_of_all_stacks": {"electron_barrier_ev": null, "hole_barrier_ev": null, "percent_with_a_gap": 0.0}, "partly_crystallised": false, "strongest_bragg_peak_of_the_cations": 0.136, "mean_atom_of_the_channel_faces": {"bonds_to_insulator_anions": 1.75, "bonds_to_insulator_cations": 0.375, "bonds_along_the_face": 0.125, "share_with_under_four_bonds": 0.0}, "largest_force_left_ev_angstrom": 0.055, "quench_ps": 13.8, "structure_from_learned_potential": {"lattice_angstrom": [[11.106, 0.0, 0.0], [0.0, 11.106, 0.0], [0.0, 0.0, 32.736]], "sites_fractional": [["Si", 0.9614, 0.9645, 0.4193], ["Ge", 0.2861, 0.2579, 0.4254], ["Si", 0.0005, 0.4821, 0.4348], ["Ge", 0.2431, 0.7777, 0.4091], ["Si", 0.4906, 0.9615, 0.418], ["Ge", 0.7618, 0.2875, 0.4235], ["Si", 0.4699, 0.4951, 0.4203], ["Ge", 0.8143, 0.8009, 0.4226], ["Si", 0.1265, 0.3696, 0.3871], ["Ge", 0.3966, 0.1236, 0.3804], ["Si", 0.1066, 0.892, 0.3712], ["Ge", 0.3709, 0.6299, 0.3767], ["Si", 0.6197, 0.3933, 0.3807], ["Ge", 0.8703, 0.1288, 0.3837], ["Si", 0.6411, 0.8633, 0.3811], ["Ge", 0.8963, 0.6261, 0.3874], ["Si", 0.0036, 0.2502, 0.3419], ["Ge", 0.2537, 0.0115, 0.3377], ["Si", 0.0013, 0.7451, 0.337], ["Ge", 0.2414, 0.4948, 0.3398], ["Si", 0.5109, 0.2557, 0.3389], ["Ge", 0.7458, 0.0043, 0.3391], ["Si", 0.508, 0.7501, 0.3386], ["Ge", 0.7567, 0.5115, 0.3412], ["Si", 0.1223, 0.125, 0.2969], ["Ge", 0.3778, 0.375, 0.2969], ["Si", 0.1223, 0.625, 0.2969], ["Ge", 0.3778, 0.875, 0.2969], ["Si", 0.6223, 0.125, 0.2969], ["Ge", 0.8778, 0.375, 0.2969], ["Si", 0.6223, 0.625, 0.2969], ["Ge", 0.8778, 0.875, 0.2969], ["Si", 0.0027, 0.0, 0.2544], ["Ge", 0.2472, 0.25, 0.2544], ["Si", 0.0027, 0.5, 0.2544], ["Ge", 0.2472, 0.75, 0.2544], ["Si", 0.5027, 0.0, 0.2544], ["Ge", 0.7472, 0.25, 0.2544], ["Si", 0.5027, 0.5, 0.2544], ["Ge", 0.7472, 0.75, 0.2544], ["Si", 0.1223, 0.375, 0.212], ["Ge", 0.3778, 0.125, 0.212], ["Si", 0.1223, 0.875, 0.212], ["Ge", 0.3778, 0.625, 0.212], ["Si", 0.6223, 0.375, 0.212], ["Ge", 0.8778, 0.125, 0.212], ["Si", 0.6223, 0.875, 0.212], ["Ge", 0.8778, 0.625, 0.212], ["Si", 0.0027, 0.25, 0.1696], ["Ge", 0.2472, 0.0, 0.1696], ["Si", 0.0027, 0.75, 0.1696], ["Ge", 0.2472, 0.5, 0.1696], ["Si", 0.5027, 0.25, 0.1696], ["Ge", 0.7472, 0.0, 0.1696], ["Si", 0.5027, 0.75, 0.1696], ["Ge", 0.7472, 0.5, 0.1696], ["Si", 0.1223, 0.125, 0.1272], ["Ge", 0.3778, 0.375, 0.1272], ["Si", 0.1223, 0.625, 0.1272], ["Ge", 0.3778, 0.875, 0.1272], ["Si", 0.6223, 0.125, 0.1272], ["Ge", 0.8778, 0.375, 0.1272], ["Si", 0.6223, 0.625, 0.1272], ["Ge", 0.8778, 0.875, 0.1272], ["Si", 0.0019, 0.9979, 0.0828], ["Ge", 0.2424, 0.2569, 0.0843], ["Si", 0.0021, 0.5028, 0.0831], ["Ge", 0.2457, 0.7509, 0.0865], ["Si", 0.5035, 0.0016, 0.085], ["Ge", 0.7475, 0.2504, 0.0844], ["Si", 0.5026, 0.5044, 0.0803], ["Ge", 0.7506, 0.7443, 0.0817], ["Si", 0.1251, 0.3848, 0.0388], ["Ge", 0.3758, 0.132, 0.0458], ["Si", 0.1201, 0.8637, 0.0423], ["Ge", 0.3718, 0.6425, 0.0392], ["Si", 0.6335, 0.3753, 0.0383], ["Ge", 0.8715, 0.1234, 0.041], ["Si", 0.6243, 0.8788, 0.0418], ["Ge", 0.8916, 0.6293, 0.0362], ["Si", 0.9893, 0.2573, 0.0001], ["Ge", 0.2553, 0.9938, 0.004], ["Si", 0.0128, 0.7613, 0.9841], ["Ge", 0.2244, 0.5412, 0.9938], ["Si", 0.517, 0.2343, 0.0012], ["Ge", 0.7226, 0.0192, 0.9937], ["Si", 0.4775, 0.796, 0.9979], ["Ge", 0.7875, 0.4705, 0.9902], ["N", 0.5137, 0.9732, 0.4699], ["Si", 0.1141, 0.7747, 0.7978], ["N", 0.2805, 0.299, 0.7963], ["B", 0.3487, 0.6445, 0.8016], ["N", 0.4415, 0.6915, 0.5727], ["N", 0.8283, 0.1911, 0.905], ["Si", 0.7731, 0.5758, 0.5511], ["N", 0.0595, 0.6925, 0.6023], ["Si", 0.9722, 0.7584, 0.5608], ["B", 0.2947, 0.2797, 0.754], ["Si", 0.746, 0.18, 0.608], ["N", 0.9946, 0.716, 0.7778], ["Si", 0.1084, 0.8896, 0.4865], ["N", 0.4956, 0.3019, 0.5036], ["N", 0.8942, 0.4876, 0.562], ["N", 0.3253, 0.4196, 0.5152], ["B", 0.5524, 0.3071, 0.6348], ["N", 0.0926, 0.6316, 0.9706], ["Si", 0.1054, 0.0316, 0.9513], ["N", 0.4254, 0.8094, 0.5104], ["N", 0.7185, 0.3007, 0.7868], ["B", 0.1532, 0.048, 0.6397], ["B", 0.1507, 0.1481, 0.5758], ["N", 0.2801, 0.1944, 0.4768], ["N", 0.3928, 0.5558, 0.7042], ["Si", 0.9122, 0.1864, 0.5562], ["Si", 0.897, 0.416, 0.6086], ["Si", 0.1419, 0.667, 0.4968], ["Si", 0.2774, 0.0814, 0.8815], ["N", 0.3863, 0.3497, 0.7326], ["Si", 0.4693, 0.6942, 0.6968], ["Si", 0.3658, 0.913, 0.4783], ["B", 0.7735, 0.0794, 0.6866], ["N", 0.593, 0.6952, 0.7312], ["Si", 0.9465, 0.2669, 0.9264], ["N", 0.6791, 0.0768, 0.8844], ["B", 0.0748, 0.5983, 0.9259], ["N", 0.4995, 0.6914, 0.645], ["B", 0.9399, 0.4509, 0.8837], ["N", 0.8415, 0.4202, 0.8545], ["B", 0.5651, 0.811, 0.8426], ["N", 0.0348, 0.036, 0.7325], ["B", 0.3635, 0.252, 0.9344], ["N", 0.9522, 0.2992, 0.5175], ["Si", 0.5719, 0.849, 0.4985], ["B", 0.6319, 0.2458, 0.8164], ["N", 0.2359, 0.9767, 0.4962], ["N", 0.3391, 0.0175, 0.8371], ["B", 0.9022, 0.8925, 0.9409], ["N", 0.6895, 0.6331, 0.5862], ["Si", 0.7078, 0.2329, 0.7388], ["N", 0.894, 0.3746, 0.4457], ["N", 0.8008, 0.4652, 0.6434], ["Si", 0.1807, 0.3471, 0.8806], ["N", 0.2733, 0.7991, 0.6302], ["Si", 0.341, 0.2689, 0.5191], ["N", 0.2319, 0.3557, 0.671], ["N", 0.9494, 0.8929, 0.8878], ["N", 0.1517, 0.9993, 0.9008], ["N", 0.4513, 0.9818, 0.6336], ["N", 0.9435, 0.4482, 0.762], ["N", 0.744, 0.2669, 0.4822], ["B", 0.5866, 0.6058, 0.9468], ["Si", 0.3422, 0.9122, 0.6604], ["B", 0.4709, 0.0245, 0.8158], ["Si", 0.5078, 0.5905, 0.8766], ["N", 0.7546, 0.0863, 0.6481], ["N", 0.8608, 0.6899, 0.5288], ["N", 0.1105, 0.8937, 0.8334], ["N", 0.0483, 0.4303, 0.62], ["N", 0.7134, 0.5634, 0.9459], ["Si", 0.4718, 0.025, 0.9501], ["N", 0.3946, 0.9198, 0.9801], ["N", 0.1415, 0.4909, 0.5528], ["Si", 0.0099, 0.449, 0.5288], ["N", 0.0764, 0.7845, 0.5236], ["B", 0.2556, 0.511, 0.5316], ["Si", 0.1173, 0.8047, 0.6378], ["Si", 0.3755, 0.871, 0.753], ["N", 0.655, 0.2927, 0.859], ["Si", 0.2369, 0.5972, 0.8571], ["N", 0.4521, 0.0032, 0.7683], ["N", 0.2178, 0.892, 0.7623], ["N", 0.1517, 0.1172, 0.796], ["B", 0.8696, 0.3138, 0.4845], ["B", 0.7171, 0.2005, 0.8803], ["Si", 0.1334, 0.5485, 0.603], ["N", 0.7918, 0.569, 0.7951], ["N", 0.4358, 0.3119, 0.9658], ["N", 0.9669, 0.2074, 0.7598], ["B", 0.5488, 0.9443, 0.6165], ["N", 0.4211, 0.7408, 0.7773], ["N", 0.4797, 0.3502, 0.6655], ["N", 0.7781, 0.0992, 0.5628], ["Si", 0.1098, 0.3094, 0.6429], ["N", 0.5426, 0.9325, 0.9167], ["N", 0.5583, 0.1997, 0.7258], ["B", 0.925, 0.0992, 0.7403], ["B", 0.0722, 0.9263, 0.8742], ["N", 0.0282, 0.3535, 0.8926], ["N", 0.7116, 0.8948, 0.5164], ["N", 0.036, 0.2956, 0.6887], ["N", 0.1715, 0.6156, 0.9011], ["N", 0.7919, 0.3303, 0.7093], ["B", 0.3787, 0.4806, 0.7414], ["N", 0.0874, 0.9529, 0.6175], ["Si", 0.8303, 0.6461, 0.9229], ["N", 0.0499, 0.5335, 0.4827], ["Si", 0.5811, 0.7206, 0.5995], ["B", 0.7864, 0.4046, 0.6766], ["B", 0.6034, 0.5818, 0.4903], ["Si", 0.3444, 0.4556, 0.6659], ["Si", 0.7782, 0.7697, 0.4952], ["N", 0.2234, 0.0059, 0.6757], ["N", 0.1518, 0.1725, 0.6202], ["Si", 0.7196, 0.6388, 0.8326], ["N", 0.211, 0.45, 0.8428], ["N", 0.8811, 0.7611, 0.9523], ["N", 0.2789, 0.6359, 0.5206], ["N", 0.639, 0.5245, 0.8573], ["B", 0.7137, 0.6708, 0.7233], ["N", 0.8021, 0.7128, 0.8721], ["N", 0.8935, 0.3479, 0.9702], ["N", 0.555, 0.7426, 0.8808], ["N", 0.3969, 0.8337, 0.7028], ["B", 0.7758, 0.0724, 0.9146], ["N", 0.9501, 0.5549, 0.9104], ["B", 0.2394, 0.1042, 0.5048], ["Si", 0.3634, 0.6807, 0.618], ["N", 0.0341, 0.0912, 0.5614], ["N", 0.1977, 0.2197, 0.734], ["B", 0.0964, 0.1477, 0.7563], ["N", 0.8257, 0.648, 0.7169], ["N", 0.7994, 0.9815, 0.9447], ["B", 0.2131, 0.2089, 0.8181], ["N", 0.0839, 0.8055, 0.6875], ["N", 0.2828, 0.5471, 0.6247], ["Si", 0.9447, 0.3283, 0.7292], ["B", 0.878, 0.8074, 0.8732], ["B", 0.551, 0.723, 0.7732], ["Si", 0.76, 0.944, 0.5639], ["N", 0.5515, 0.9392, 0.8404], ["N", 0.6802, 0.4977, 0.5135], ["N", 0.2144, 0.2092, 0.862], ["N", 0.5011, 0.5276, 0.4704], ["N", 0.547, 0.1523, 0.8038], ["B", 0.5455, 0.8038, 0.9187], ["N", 0.5814, 0.111, 0.9761], ["N", 0.5504, 0.7327, 0.9563], ["N", 0.3584, 0.8828, 0.4261], ["B", 0.0062, 0.9815, 0.585], ["N", 0.0397, 0.1751, 0.9564], ["Si", 0.6368, 0.3489, 0.5065], ["N", 0.3411, 0.5151, 0.781], ["B", 0.4256, 0.4189, 0.4835], ["N", 0.3893, 0.6059, 0.8472], ["N", 0.8755, 0.2659, 0.5994], ["N", 0.621, 0.7379, 0.8098], ["N", 0.3781, 0.3864, 0.4388], ["N", 0.6369, 0.883, 0.5951], ["B", 0.5159, 0.1188, 0.7623], ["N", 0.1597, 0.7624, 0.4563], ["N", 0.2225, 0.6829, 0.8137], ["Si", 0.8321, 0.4199, 0.7998], ["B", 0.5889, 0.987, 0.8793], ["B", 0.7072, 0.4149, 0.8609], ["N", 0.9083, 0.8954, 0.5739], ["N", 0.7945, 0.0955, 0.7278], ["B", 0.3813, 0.71, 0.5347], ["Si", 0.9041, 0.61, 0.7602], ["N", 0.4887, 0.5353, 0.9265], ["N", 0.2921, 0.3507, 0.9173], ["N", 0.3718, 0.124, 0.9231], ["B", 0.2833, 0.4239, 0.8076], ["N", 0.0058, 0.9808, 0.4665], ["N", 0.0151, 0.9137, 0.9648], ["Si", 0.1272, 0.9281, 0.713], ["Si", 0.2109, 0.9844, 0.8079], ["N", 0.6372, 0.7067, 0.4843], ["B", 0.163, 0.2928, 0.702], ["B", 0.4788, 0.2948, 0.7075], ["N", 0.2465, 0.1664, 0.5456], ["Si", 0.3737, 0.4492, 0.9475], ["N", 0.6186, 0.2638, 0.6057]]}, "structure_after_r2scan": {"lattice_angstrom": [[11.106, 0.0, 0.0], [0.0, 11.106, 0.0], [0.0, 0.0, 32.736]], "sites_fractional": [["Si", 0.9589, 0.9607, 0.4219], ["Ge", 0.2821, 0.2526, 0.4277], ["Si", 0.9961, 0.4775, 0.4374], ["Ge", 0.2399, 0.7733, 0.4116], ["Si", 0.4856, 0.9574, 0.4213], ["Ge", 0.7591, 0.2834, 0.4247], ["Si", 0.4649, 0.4889, 0.423], ["Ge", 0.8112, 0.7997, 0.4248], ["Si", 0.1239, 0.3675, 0.3882], ["Ge", 0.393, 0.1198, 0.3814], ["Si", 0.1043, 0.8887, 0.3729], ["Ge", 0.369, 0.6263, 0.3786], ["Si", 0.6163, 0.3895, 0.3819], ["Ge", 0.8696, 0.1256, 0.3848], ["Si", 0.637, 0.8621, 0.3824], ["Ge", 0.8925, 0.6235, 0.3881], ["Si", 0.0015, 0.2488, 0.3426], ["Ge", 0.2506, 0.0071, 0.3387], ["Si", 0.9994, 0.7431, 0.3378], ["Ge", 0.2402, 0.4922, 0.3405], ["Si", 0.5072, 0.2529, 0.3395], ["Ge", 0.7444, 0.0014, 0.3399], ["Si", 0.5049, 0.7487, 0.3398], ["Ge", 0.7541, 0.5076, 0.342], ["Si", 0.1223, 0.125, 0.2969], ["Ge", 0.3778, 0.375, 0.2969], ["Si", 0.1223, 0.625, 0.2969], ["Ge", 0.3778, 0.875, 0.2969], ["Si", 0.6223, 0.125, 0.2969], ["Ge", 0.8778, 0.375, 0.2969], ["Si", 0.6223, 0.625, 0.2969], ["Ge", 0.8778, 0.875, 0.2969], ["Si", 0.0027, 0.0, 0.2544], ["Ge", 0.2472, 0.25, 0.2544], ["Si", 0.0027, 0.5, 0.2544], ["Ge", 0.2472, 0.75, 0.2544], ["Si", 0.5027, 0.0, 0.2544], ["Ge", 0.7472, 0.25, 0.2544], ["Si", 0.5027, 0.5, 0.2544], ["Ge", 0.7472, 0.75, 0.2544], ["Si", 0.1223, 0.375, 0.212], ["Ge", 0.3778, 0.125, 0.212], ["Si", 0.1223, 0.875, 0.212], ["Ge", 0.3778, 0.625, 0.212], ["Si", 0.6223, 0.375, 0.212], ["Ge", 0.8778, 0.125, 0.212], ["Si", 0.6223, 0.875, 0.212], ["Ge", 0.8778, 0.625, 0.212], ["Si", 0.0027, 0.25, 0.1696], ["Ge", 0.2472, 0.0, 0.1696], ["Si", 0.0027, 0.75, 0.1696], ["Ge", 0.2472, 0.5, 0.1696], ["Si", 0.5027, 0.25, 0.1696], ["Ge", 0.7472, 0.0, 0.1696], ["Si", 0.5027, 0.75, 0.1696], ["Ge", 0.7472, 0.5, 0.1696], ["Si", 0.1223, 0.125, 0.1272], ["Ge", 0.3778, 0.375, 0.1272], ["Si", 0.1223, 0.625, 0.1272], ["Ge", 0.3778, 0.875, 0.1272], ["Si", 0.6223, 0.125, 0.1272], ["Ge", 0.8778, 0.375, 0.1272], ["Si", 0.6223, 0.625, 0.1272], ["Ge", 0.8778, 0.875, 0.1272], ["Si", 0.9996, 0.9982, 0.0842], ["Ge", 0.2427, 0.2563, 0.0858], ["Si", 0.0057, 0.4991, 0.0842], ["Ge", 0.2453, 0.75, 0.0875], ["Si", 0.5026, 0.0013, 0.0861], ["Ge", 0.748, 0.2497, 0.0855], ["Si", 0.5014, 0.5044, 0.0812], ["Ge", 0.7511, 0.7464, 0.0824], ["Si", 0.124, 0.3792, 0.0402], ["Ge", 0.3723, 0.1288, 0.0473], ["Si", 0.1151, 0.8613, 0.0448], ["Ge", 0.3692, 0.6394, 0.0406], ["Si", 0.6292, 0.3719, 0.0404], ["Ge", 0.869, 0.1201, 0.0422], ["Si", 0.6218, 0.876, 0.0433], ["Ge", 0.8813, 0.6125, 0.0385], ["Si", 0.9864, 0.2541, 0.0029], ["Ge", 0.2519, 0.9895, 0.006], ["Si", 0.0132, 0.7639, 0.9862], ["Ge", 0.2219, 0.5341, 0.9972], ["Si", 0.5126, 0.2302, 0.0039], ["Ge", 0.7184, 0.0151, 0.9962], ["Si", 0.4746, 0.7927, 0.001], ["Ge", 0.7793, 0.46, 0.9916], ["N", 0.5079, 0.9665, 0.4734], ["Si", 0.1128, 0.7748, 0.799], ["N", 0.26, 0.3004, 0.7996], ["B", 0.3428, 0.6396, 0.8051], ["N", 0.4371, 0.6832, 0.5756], ["N", 0.8221, 0.1852, 0.9083], ["Si", 0.767, 0.567, 0.5534], ["N", 0.0538, 0.685, 0.6052], ["Si", 0.9654, 0.7509, 0.5632], ["B", 0.2865, 0.2746, 0.7583], ["Si", 0.7419, 0.1704, 0.6124], ["N", 0.9988, 0.7043, 0.7792], ["Si", 0.1029, 0.8814, 0.4892], ["N", 0.4882, 0.2948, 0.5065], ["N", 0.8897, 0.4819, 0.5654], ["N", 0.3191, 0.4128, 0.5183], ["B", 0.5452, 0.2974, 0.6403], ["N", 0.085, 0.626, 0.9758], ["Si", 0.1037, 0.03, 0.9538], ["N", 0.4194, 0.802, 0.5137], ["N", 0.7146, 0.294, 0.79], ["B", 0.148, 0.0402, 0.6409], ["B", 0.1429, 0.1411, 0.5778], ["N", 0.2715, 0.1882, 0.4788], ["N", 0.3831, 0.5491, 0.7081], ["Si", 0.9035, 0.18, 0.5589], ["Si", 0.8917, 0.4092, 0.6118], ["Si", 0.1371, 0.6598, 0.4992], ["Si", 0.2736, 0.0776, 0.8846], ["N", 0.3805, 0.3437, 0.7384], ["Si", 0.4629, 0.6854, 0.6997], ["Si", 0.3595, 0.9053, 0.4813], ["B", 0.769, 0.069, 0.6905], ["N", 0.5859, 0.6878, 0.7348], ["Si", 0.9401, 0.2603, 0.929], ["N", 0.6729, 0.0703, 0.8874], ["B", 0.0667, 0.5936, 0.9301], ["N", 0.4945, 0.6819, 0.6481], ["B", 0.9358, 0.4465, 0.8868], ["N", 0.8376, 0.4127, 0.8582], ["B", 0.5583, 0.8029, 0.8457], ["N", 0.0269, 0.0274, 0.7367], ["B", 0.3602, 0.248, 0.937], ["N", 0.9436, 0.2927, 0.5201], ["Si", 0.5655, 0.8412, 0.501], ["B", 0.6273, 0.2398, 0.8197], ["N", 0.2299, 0.9693, 0.4992], ["N", 0.335, 0.0125, 0.8408], ["B", 0.899, 0.8895, 0.9433], ["N", 0.6846, 0.6238, 0.5899], ["Si", 0.7021, 0.2254, 0.7417], ["N", 0.8892, 0.3709, 0.4479], ["N", 0.7983, 0.462, 0.6473], ["Si", 0.1748, 0.3426, 0.8845], ["N", 0.2697, 0.7894, 0.634], ["Si", 0.3343, 0.2616, 0.521], ["N", 0.2263, 0.3479, 0.6749], ["N", 0.9469, 0.8861, 0.8921], ["N", 0.1482, 0.9951, 0.9037], ["N", 0.4479, 0.9736, 0.638], ["N", 0.9382, 0.4421, 0.7641], ["N", 0.7384, 0.2623, 0.4833], ["B", 0.5814, 0.6017, 0.9503], ["Si", 0.3393, 0.9026, 0.6637], ["B", 0.4671, 0.0188, 0.8188], ["Si", 0.5051, 0.5835, 0.88], ["N", 0.7505, 0.0729, 0.6519], ["N", 0.8524, 0.6836, 0.532], ["N", 0.1073, 0.8864, 0.8368], ["N", 0.0425, 0.4242, 0.6242], ["N", 0.7088, 0.5609, 0.9502], ["Si", 0.4687, 0.0206, 0.9529], ["N", 0.3913, 0.9155, 0.9835], ["N", 0.1356, 0.4811, 0.556], ["Si", 0.004, 0.4415, 0.5315], ["N", 0.0695, 0.7758, 0.5261], ["B", 0.2487, 0.5035, 0.5345], ["Si", 0.113, 0.7977, 0.6382], ["Si", 0.3716, 0.865, 0.7563], ["N", 0.6498, 0.2872, 0.8622], ["Si", 0.2284, 0.5941, 0.8624], ["N", 0.4457, 0.9975, 0.7716], ["N", 0.2107, 0.8847, 0.7661], ["N", 0.142, 0.1109, 0.8005], ["B", 0.8639, 0.3088, 0.4865], ["B", 0.7123, 0.1932, 0.8826], ["Si", 0.1269, 0.5402, 0.6056], ["N", 0.7922, 0.5633, 0.7996], ["N", 0.4308, 0.3083, 0.9689], ["N", 0.9617, 0.2017, 0.7633], ["B", 0.5442, 0.9368, 0.6197], ["N", 0.4151, 0.7359, 0.7819], ["N", 0.4734, 0.3455, 0.6706], ["N", 0.7715, 0.0913, 0.5669], ["Si", 0.1045, 0.3019, 0.6457], ["N", 0.5387, 0.9263, 0.9202], ["N", 0.5512, 0.1946, 0.7298], ["B", 0.9178, 0.0933, 0.7438], ["B", 0.0691, 0.9207, 0.8778], ["N", 0.0234, 0.3502, 0.8969], ["N", 0.7044, 0.8857, 0.5198], ["N", 0.0319, 0.2833, 0.6918], ["N", 0.1668, 0.6167, 0.9072], ["N", 0.7864, 0.3227, 0.7121], ["B", 0.368, 0.475, 0.7449], ["N", 0.0857, 0.9445, 0.6186], ["Si", 0.8259, 0.6426, 0.9268], ["N", 0.0446, 0.5275, 0.4856], ["Si", 0.5757, 0.7142, 0.6021], ["B", 0.7813, 0.3965, 0.6791], ["B", 0.5993, 0.5744, 0.4928], ["Si", 0.3389, 0.4477, 0.6688], ["Si", 0.7725, 0.763, 0.4971], ["N", 0.2163, 0.9962, 0.6784], ["N", 0.1468, 0.1643, 0.6226], ["Si", 0.7152, 0.6331, 0.8359], ["N", 0.1988, 0.4501, 0.8475], ["N", 0.8791, 0.7565, 0.9571], ["N", 0.2722, 0.6287, 0.5248], ["N", 0.6355, 0.5184, 0.861], ["B", 0.7073, 0.6683, 0.7265], ["N", 0.7958, 0.7096, 0.8763], ["N", 0.8887, 0.3425, 0.9734], ["N", 0.5468, 0.7354, 0.8842], ["N", 0.3911, 0.8253, 0.7064], ["B", 0.7698, 0.0669, 0.9174], ["N", 0.945, 0.5503, 0.9146], ["B", 0.2311, 0.0971, 0.5066], ["Si", 0.3593, 0.67, 0.6205], ["N", 0.026, 0.0852, 0.5643], ["N", 0.1938, 0.2087, 0.7377], ["B", 0.0902, 0.1405, 0.76], ["N", 0.8207, 0.649, 0.7215], ["N", 0.7959, 0.9768, 0.9477], ["B", 0.2001, 0.2062, 0.8218], ["N", 0.0883, 0.8, 0.6898], ["N", 0.2768, 0.539, 0.6281], ["Si", 0.9393, 0.3206, 0.7312], ["B", 0.8732, 0.8032, 0.8767], ["B", 0.5448, 0.7159, 0.7766], ["Si", 0.754, 0.9363, 0.5667], ["N", 0.5445, 0.931, 0.8439], ["N", 0.6732, 0.4905, 0.5173], ["N", 0.2094, 0.2056, 0.8654], ["N", 0.4988, 0.5183, 0.4731], ["N", 0.5426, 0.145, 0.8075], ["B", 0.5389, 0.7978, 0.9221], ["N", 0.5783, 0.1066, 0.9796], ["N", 0.5465, 0.7276, 0.9597], ["N", 0.3549, 0.8778, 0.4288], ["B", 0.9999, 0.9744, 0.587], ["N", 0.0351, 0.1714, 0.9596], ["Si", 0.6288, 0.3434, 0.5066], ["N", 0.3286, 0.5131, 0.7849], ["B", 0.4198, 0.4115, 0.4865], ["N", 0.3813, 0.6, 0.8513], ["N", 0.8691, 0.2592, 0.6028], ["N", 0.615, 0.7302, 0.8132], ["N", 0.373, 0.3807, 0.4417], ["N", 0.631, 0.8732, 0.5984], ["B", 0.5106, 0.1135, 0.7657], ["N", 0.1586, 0.7562, 0.4593], ["N", 0.217, 0.6807, 0.8186], ["Si", 0.828, 0.4113, 0.8027], ["B", 0.5837, 0.98, 0.8825], ["B", 0.7029, 0.4083, 0.8641], ["N", 0.9019, 0.8875, 0.5775], ["N", 0.788, 0.0878, 0.732], ["B", 0.3754, 0.7019, 0.5372], ["Si", 0.8997, 0.6011, 0.7629], ["N", 0.484, 0.5307, 0.9302], ["N", 0.288, 0.3472, 0.9203], ["N", 0.3676, 0.1198, 0.9265], ["B", 0.2668, 0.4231, 0.8111], ["N", 0.9979, 0.971, 0.4701], ["N", 0.0139, 0.9116, 0.9672], ["Si", 0.1219, 0.9251, 0.7166], ["Si", 0.2077, 0.9804, 0.8115], ["N", 0.6317, 0.6992, 0.4873], ["B", 0.1591, 0.2815, 0.7051], ["B", 0.4714, 0.2898, 0.7119], ["N", 0.2381, 0.1595, 0.5478], ["Si", 0.3687, 0.4442, 0.9505], ["N", 0.6126, 0.2494, 0.6129]]}, "definitions": "The barrier for holes is the channel's valence edge less the insulator's, and that for electrons is the insulator's conduction edge less the channel's. By our own rule, the glass's valence edge passes over one filled level for every 20 anions, which in oxides usually puts it 0.2 to 0.7 eV under the highest, and with nitrogen can put it further. Its conduction edge passes over up to as many empty levels that are spread over fewer than ten atoms.", "notes_on_the_results": {"why_null": "Most of this design's stacks have no gap, so charge can cross their interfaces and pin the line-up. The mean barriers are left null, as are those of each stack with no gap."}, "run_times": ["r²SCAN and HSE06 on the channel's crystal in our DFT code (8 atoms): 40 s on 16 vCPUs (AMD EPYC).", "melt, quench and vibrations of the glass with PET-MAD, 6 runs (143 atoms): 3,336 to 3,526 s each on 4 vCPUs (AMD EPYC).", "r²SCAN relaxation of the glass in our DFT code, 5 runs (143 atoms): 139 to 373 s each on 16 vCPUs (AMD EPYC, Intel Xeon).", "levels of the glass in our DFT code, once with HSE06 and twice with dielectric-dependent PBE0, 5 runs (143 atoms): 157 to 304 s each on 16 vCPUs (AMD EPYC).", "r²SCAN relaxation of the glass in our DFT code, with no result: 268 s on 16 vCPUs (AMD EPYC).", "melt and quench of the insulator on the channel with PET-MAD, 10 runs (272 atoms): 706 to 1,615 s each on 16 vCPUs (AMD EPYC, Intel Xeon).", "r²SCAN relaxation of the stack in our DFT code, 10 runs (272 atoms): 162 to 262 s each on 16 vCPUs (AMD EPYC, Intel Xeon)."]}